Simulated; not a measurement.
{"formula": "ZnGa2O4", "space_group": "Fd-3m", "property": "relaxed structure and ground state", "method": {"name": "rev-vdW-DF2", "program": "VASP 6.6.1", "in_general": "The crystal is relaxed with density functional theory in VASP, a plane-wave PAW code, using rev-vdW-DF2, a nonlocal van der Waals functional, with spin. DFT starts from a learned potential's guess (PET-MAD or PET-OMat) where that lies near the starting structure, and from the starting structure too where the guess goes far. A few collinear magnetic orders are tried wherever a moment survives, and the relaxation keeps the starting symmetry unless such an order lowers it. All this is at 0 K, for perfectly ordered crystals, without zero-point energy, spin–orbit coupling or a Hubbard U. VASP gives the energies, forces and stresses, and our own optimiser moves the atoms and the cell, with the stress corrected for the finite cutoff."}, "values": {"volume_Å3_per_atom": 10.6, "density_g_per_cm3": 6.02, "formation_energy_eV_per_atom": -1.899, "band_gap_eV": 2.41, "least_direct_gap_eV": 2.61, "magnetic_order": "none"}, "structure": {"origin_choice": 2, "cell": {"a": 8.404}, "sites": [["Zn", "8a", 0.125, 0.125, 0.125], ["Ga", "16d", 0.5, 0.5, 0.5], ["O", "32e", 0.2614, 0.2614, 0.2614]], "relaxed_in": "rev-vdW-DF2", "starting_structure": "a calculated one from the Materials Project", "before_relaxation": {"space_group": "Fd-3m", "origin_choice": 2, "cell": {"a": 8.342}, "sites": [["Zn", "8a", 0.125, 0.125, 0.125], ["Ga", "16d", 0.5, 0.5, 0.5], ["O", "32e", 0.2615, 0.2615, 0.2615]]}}, "notes_on_the_results": {"notes": ["Relaxed ZnGa₂O₄: space group Fd-3m, 14 atoms in the primitive cell, 10.60 Å³ per atom, 6.02 g/cm³", "Neighbours: Zn has 4 O at 1.99 Å [ZnO₄ tetrahedron]. Ga has 6 O at 2.01 Å [GaO₆ octahedron, angles 84 to 96°]. O has 1 Zn at 1.99 Å and 3 Ga at 2.01 Å. The shortest Ga–Ga distance is 2.97 Å, Zn–Ga 3.48 Å and Zn–Zn 3.64 Å.", "Formation energy: −1.899 eV per atom, from hcp Zn (space group P6_3/mmc), α-Ga (space group Cmce) and O₂ molecules.", "Magnetism: no moments survive from a start with parallel spins.", "Band gap (rev-vdW-DF2): 2.41 eV, indirect, from a point near k = (0.56, 0.56, 0) to Γ. The least direct gap is 2.61 eV, at Γ. Here k is in the reciprocal axes of the conventional cell."]}, "run_times": {"this_calculation": ["VASP, rev-vdW-DF2 single point, 2 runs (14 atoms): 22 s (3×3×3 k-mesh, spin-polarised, light settings) and 45 s (5×5×5 k-mesh) on 16 vCPUs.", "The learned potential PET-OMat, finite-difference Hessian to precondition DFT's relaxation (14 atoms): 9 s on 4 vCPUs (AMD EPYC).", "VASP, rev-vdW-DF2 relaxation (14 atoms, 3×3×3 k-mesh, 3 steps): 67 s on 16 vCPUs (Intel Xeon).", "VASP, rev-vdW-DF2 single point with band energies (14 atoms, 4×4×4 k-mesh, bands at 42 k-points): 69 s on 16 vCPUs (AMD EPYC).", "Together these used 55 vCPU-minutes."]}}